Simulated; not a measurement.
{"formula": "MnRh3Al4", "space_group": "Pmmm", "property": "electric field gradients and quadrupole couplings", "method": {"name": "r²SCAN", "program": "dft", "known_error": "In our tests on 74 crystals, none a known magnet or with a U, 83 quadrupole couplings lay typically 10% from the measured ones, but small ones can be far off, and in four salts with nearly degenerate d orbitals Fe's Mössbauer splittings were mostly 1.6 to 3 times too large."}, "notes": ["The gradients are for atoms at rest. Vzz is the tensor's principal value of largest size. A coupling is the size of eQVzz/h, for the isotope's tabulated quadrupole moment Q (Stone, IAEA, INDC(NDS)-0833, 2021). A site's number counts its element's sites in the structure's order.", "The gradients are those of the magnetic state, whose order, uneven filling of the orbitals or slight distortion can give a site a gradient or an asymmetry that the structure's symmetry forbids. Where it makes a site's atoms differ, the largest is given. An NQR line leaves out the hyperfine field of that order, which would split it.", "The remaining notes are on the crystal's structure and ground state.", "r²SCAN can give a metal moments that are too large, or that the real one lacks, and can choose the wrong order."], "caution": "Some of these results are doubtful; see the notes after them.", "structure": {"cell": {"a": 2.992, "b": 4.22, "c": 8.463}, "sites": [["Mn", "1a", 0, 0, 0], ["Rh", "1c", 0, 0, 0.5], ["Rh", "2r", 0, 0.5, 0.2478], ["Al", "1f", 0.5, 0.5, 0], ["Al", "1h", 0.5, 0.5, 0.5], ["Al", "2s", 0.5, 0, 0.254]], "relaxed_in": "r²SCAN", "starting_structure": "a calculated one from the Alexandria database"}, "values": {"sites": {"Mn": {"Vzz_1e21_V_per_m2": -2.9, "asymmetry": 0.07, "isotope": "55Mn", "quadrupole_coupling_size_MHz": 23.1, "highest_NQR_line_MHz": 6.93}, "Rh1": {"Vzz_1e21_V_per_m2": 1.74, "asymmetry": 0.38}, "Rh2": {"Vzz_1e21_V_per_m2": -0.68, "asymmetry": 0.44}, "Al1": {"Vzz_1e21_V_per_m2": -0.5, "asymmetry": 0.44, "Vzz_axis": "along c", "isotope": "27Al", "quadrupole_coupling_size_MHz": 1.79, "highest_NQR_line_MHz": 0.518}, "Al2": {"Vzz_1e21_V_per_m2": 0.25, "asymmetry": 0.34, "Vzz_axis": "along c", "isotope": "27Al", "quadrupole_coupling_size_MHz": 0.878, "highest_NQR_line_MHz": 0.258}, "Al3": {"Vzz_1e21_V_per_m2": 0.16, "asymmetry": 0.94, "Vzz_axis": "along c", "isotope": "27Al", "quadrupole_coupling_size_MHz": 0.584, "highest_NQR_line_MHz": 0.156}}}, "ground_state": {"method": "r²SCAN", "program": "dft", "energy_above_hull_meV_per_atom": 39, "magnetic_order": "antiferromagnetic"}, "notes_on_the_results": {"notes": ["By Löwdin's projections, Al1's p orbital along the axis of Vzz holds 0.78 electrons, and the two across it 0.80 each on average; Al2's p orbital along the axis of Vzz holds 0.71 electrons, and the two across it 0.73 each on average; Al3's p orbital along the axis of Vzz holds 0.76 electrons, and the two across it 0.75 each on average. These counts move charge from anions to cations, so they compare only between sites with like neighbours, and to about 0.03 electron. In our tests an imbalance of under 0.2 electron followed the gradient poorly.", "At Mn, Rh1 and Rh2, a coarser mesh of k-points may change the gradient by up to a quarter, or by 0.04 × 10²¹ V/m² where it is small.", "Where the asymmetry is near 1, Vzz's sign and axis say little."]}, "run_times": {"this_property": ["r²SCAN single point with electric field gradients, 2 runs (16 atoms, spin-polarised): 53 s (420 k-points) and 1.7 min (864 k-points) on 16 vCPUs (AMD EPYC).", "r²SCAN single point (16 atoms, 420 k-points, spin-polarised): 39 s on 16 vCPUs (AMD EPYC).", "Together these used 51 vCPU-minutes."]}}